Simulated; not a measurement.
{"formula": "HgGa4P4Se", "space_group": "R3m", "property": "quasiparticle band gap", "method": {"name": "G₀W₀ from r²SCAN, without phonons or spin–orbit coupling, but for the values that name the coupling", "program": "dft", "known_error": "In our tests on 16 semiconductors with heavy atoms, none an oxide, G₀W₀ from r²SCAN missed the measured band gap by 0.2 eV on average without spin–orbit coupling, and by 0.13 with it."}, "notes": ["For the gap with spin–orbit coupling, each band edge is moved as the coupling moves it in r²SCAN.", "The DFT code gives the quasiparticle levels, and our own scripts extrapolate them in plane waves and k-points and interpolate them onto a denser mesh of k-points."], "values": {"band_gap_eV": 1.75, "gap_type": "direct", "valence_top_at": "Γ", "conduction_bottom_at": "Γ", "least_direct_gap_eV": 1.75, "numerical_error_eV": 0.06, "quasiparticle_weight_at_valence_top": 0.77, "quasiparticle_weight_at_conduction_bottom": 0.79, "gap_between_the_same_states_in_r²SCAN_eV": 1.2, "gap_between_the_same_states_with_bare_exchange_eV": 6.9, "band_gap_with_spin_orbit_eV": 1.65, "least_direct_gap_with_spin_orbit_eV": 1.65}, "structure": {"cell": {"a": 3.904, "c": 49.27}, "sites": [["Hg", "3a", 0, 0, 0], ["Ga", "3a", 0, 0, 0.1919], ["Ga", "3a", 0, 0, 0.398], ["Ga", "3a", 0, 0, 0.5885], ["Ga", "3a", 0, 0, 0.795], ["P", "3a", 0, 0, 0.0494], ["P", "3a", 0, 0, 0.2399], ["P", "3a", 0, 0, 0.4461], ["P", "3a", 0, 0, 0.843], ["Se", "3a", 0, 0, 0.6374]], "relaxed_in": "r²SCAN", "starting_structure": "a calculated one, made by putting other elements into a structure from the Materials Project or the Crystallography Open Database and relaxing it with the learned potential PET-OMat"}, "ground_state": {"method": "r²SCAN", "program": "dft", "energy_above_hull_meV_per_atom": 29, "band_gap_eV": 1.2, "band_gap_with_spin_orbit_eV": 1.09, "magnetic_order": "none"}, "notes_on_the_results": {"notes": ["On 64 k-points, with the screening and the empty bands cut off at 100 eV, G₀W₀'s gap is an unconverged 1.66 eV. Extrapolating the mesh, from 25 and 64 points, changes that by +0.03 eV. Extrapolating the basis, by runs with harder PAW files and cutoffs of up to 260 eV on a coarser mesh, and by a remainder that is fitted to higher cutoffs in small cells, changes it by +0.06 eV. The numerical error is about ±0.06 eV, mostly from the basis."]}, "run_times": {"this_property": ["G₀W₀@r²SCAN quasiparticle energies with their ground state, 4 runs (10 atoms): from 10 s (4 k-points, 546 bands, 100 eV screening cutoff) to 40 s (4 k-points, 1,113 bands, 165 eV screening cutoff) on 4 vCPUs (AMD EPYC), summing to 1.9 min.", "G₀W₀@r²SCAN quasiparticle energies with their ground state, 2 runs (10 atoms): 30 s (4 k-points, 2,134 bands, 260 eV screening cutoff) and 33 s (64 k-points, 546 bands, 100 eV screening cutoff) on 16 vCPUs (AMD EPYC).", "r²SCAN single point with band energies (10 atoms, 49 k-points, bands at 12 k-points): 12 s on 4 vCPUs (AMD EPYC).", "r²SCAN+SOC single point with band energies (10 atoms, 49 k-points, with a search for the band edges over many further k-points): 9 s on 16 vCPUs (AMD EPYC).", "Together these used 27 vCPU-minutes."]}}